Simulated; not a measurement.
{"formula": "Ge3Si", "space_group": "P-4m2", "property": "a calculation that gave no result", "of": {"calculation": "a search for hops corrected by DFT", "settings": {"ion": "Ge", "by": "interstitial", "charge": 0, "directions": 1}}, "method": {"name": "a search for hops corrected by DFT, for the crystal as relaxed in r²SCAN", "program": "UPET 0.3.1, and the DFT code"}, "structure": {"cell": {"a": 3.967, "c": 5.604}, "sites": [["Ge", "1a", 0, 0, 0], ["Ge", "2g", 0, 0.5, 0.2557], ["Si", "1c", 0.5, 0.5, 0.5]], "relaxed_in": "r²SCAN", "starting_structure": "an ordered model of a disordered alloy, made by putting other elements into a structure from the Materials Project or the Crystallography Open Database and relaxing it with the learned potential PET-OMat"}, "ground_state": {"method": "r²SCAN", "program": "dft", "energy_above_hull_meV_per_atom": 8, "magnetic_order": "none"}, "notes_on_the_results": {"notes": ["No barrier is given for interstitial Ge in a neutral cell, since DFT didn't settle the saddle in 10 steps from the learned potential's structure. The search ran in the learned potential PET-MAD, in a supercell of 64 atoms that repeats every 11.2 Å, with the crystal's lattice held. The supercell is neutral, but its interstitial may pass charge to the crystal's bands, and a real one may be charged. As the potential relaxes it in this supercell, without DFT, the interstitial can rest in several forms. Form A is at (0.50, 0.00, 0.25), with 2 Si at 2.51 Å and 8 Ge at 2.59 to 2.92 Å. Form B, which is 0.12 eV higher, is at (0.50, 0.50, 0.00), with 8 Ge at 2.62 to 2.88 Å and 2 Si at 2.81 Å. Form C, which is 0.20 eV higher, is at (0.00, 0.00, 0.50), with 6 Ge at 2.58 to 2.88 Å and 4 Si at 2.80 to 2.86 Å. In r²SCAN, form A is the lowest, and form B is 0.09 eV higher and form C is 0.28 eV higher. Energies are counted from the interstitial's lowest form, and the potential's values, in the same supercell, are in brackets. Those, and the lengths of the hops, come from structures that the potential relaxed and DFT didn't. The interstitial's hops calculated in r²SCAN are one from form B to form B, in which 2 atoms move together, by 2.45 and 2.43 Å, with its saddle at 0.27 eV (0.50); one from form A to form A, in which 2 atoms move together, by 2.43 and 2.43 Å, at 0.73 eV (0.48). DFT's steps broke off before they had settled the saddle at 0.73 eV, so that energy is only the last step's, and is no result. For the lowest interstitial, the form that is 0.09 eV higher and the form that is 0.28 eV higher, DFT's energy is that of a structure which the potential relaxed and DFT didn't. The potential's own energies, on structures that it relaxed and DFT didn't, give 0.48 eV in this supercell. Taken as they stand, DFT's give a path in the ab plane at 0.27 eV. That figure comes from a run that broke down, so it is no result. For such a defect a potential can be much farther from DFT than for a simple ion in a salt. In the supercell the potential has 0.50 eV for the saddle that limits its own easiest path, and on the same structures, with no atom moved, a second potential, PET-OMat, has 0.55 eV.", "The remaining notes are on the crystal's structure and ground state.", "At its size, the gap in r²SCAN is typically 20 to 40% too narrow, by our tests, and can be under half the real one."]}, "run_times": {"this_calculation": ["The learned potential PET-MAD, relaxations and nudged elastic bands for an interstitial's hops (65 atoms, at least 7 paths, minima and saddles relaxed again with 321 atoms): 2.1 min on 16 vCPUs (Intel Xeon).", "The learned potential PET-MAD, finite-difference Hessian to precondition DFT's steps, 5 runs (65 atoms): 48 to 61 s each on 4 vCPUs, summing to 4.5 min.", "r²SCAN single point, 22 runs (65 atoms, 9 k-points, spin-polarised): 41 to 78 s each on 16 vCPUs (AMD EPYC), summing to 21 min.", "Together these used 6.5 vCPU-hours."]}}